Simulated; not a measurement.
{"formula": "C7H6ClNS", "space_group": "P-1", "property": "band gap under pressure", "method": {"name": "r²SCAN+rVV10, from cells of slightly less and more volume with the shape and atoms relaxed, at 0 K", "program": "dft", "known_error": "In our tests of r²SCAN on nine mostly stiff crystals without moments, the gap's dE/d ln V was on average 1.0 eV from the measured one and its dE/dP 7 meV per GPa, though a soft crystal's error per GPa can be many times that."}, "notes": ["Its molecules, chains or layers are only weakly bound to one another, so the modulus, and any slope per GPa, is rough.", "The remaining notes are on the crystal's structure and ground state.", "In a crystal of molecules, the gap in r²SCAN+rVV10 was typically 35 to 45% narrower than by G₀W₀ in our tests."], "structure": {"cell": {"a": 3.852, "b": 5.585, "c": 16.476, "alpha": 91.02, "beta": 95.71, "gamma": 90.65}, "sites": [["C", "2i", -0.0032, 0.2546, 0.2332], ["C", "2i", 0.0584, 0.7879, 0.6864], ["C", "2i", 0.0623, 0.3725, 0.3756], ["C", "2i", 0.176, 0.4618, 0.2133], ["C", "2i", 0.2359, 0.5784, 0.3551], ["C", "2i", 0.2595, 0.5052, 0.1288], ["C", "2i", 0.2919, 0.6261, 0.2753], ["H", "2i", 0.0219, 0.3385, 0.4385], ["H", "2i", 0.1064, 0.8753, 0.8129], ["H", "2i", 0.1429, 0.1581, 0.0935], ["H", "2i", 0.1978, 0.9477, 0.6711], ["H", "2i", 0.2789, 0.3379, 0.0184], ["H", "2i", 0.4315, 0.7855, 0.2599], ["N", "2i", 0.2008, 0.3255, 0.0756], ["S", "2i", 0.4304, 0.7662, 0.1006], ["Cl", "2i", 0.3993, 0.7774, 0.4325]], "relaxed_in": "r²SCAN+rVV10", "starting_structure": "a measured one from the Crystallography Open Database"}, "values": {"gap_slope_with_pressure_meV_per_GPa": null, "gap_slope_with_log_volume_eV": null, "least_direct_gap_slope_with_log_volume_eV": 2.1, "hydrostatic_bulk_modulus_GPa": 12.4}, "ground_state": {"method": "r²SCAN+rVV10", "program": "dft", "energy_above_hull_meV_per_atom": 245, "band_gap_eV": 2.46, "magnetic_order": "none"}, "notes_on_the_results": {"notes": ["With 2% less and more volume (steps of 0.02 in ln V), and the shape and atoms relaxed, the pressure changes by +0.27 and −0.23 GPa, which is a bulk modulus of 12.4 GPa. Each 1% of volume changes a by 0.55%, b by 0.28% and c by 0.16%, and the angles too.", "The r²SCAN+rVV10 gap changes by −34 meV when squeezed and by +8 meV when stretched. Those make no single slope, as the bottom of the conduction bands moves to another k-point when squeezed. The squeezed side alone gives a dE/d ln V of 1.70 eV and the stretched side 0.40, and neither counts as a result.", "The least direct gap changes by −42 meV when squeezed and by +42 meV when stretched, so its dE/d ln V is 2.10 eV and its dE/dP is −169.1 meV per GPa.", "The remaining notes are on the crystal's structure and ground state.", "Its volume ends 7% smaller than in the measured structure from which it began. The calculation leaves out thermal and zero-point expansion."]}, "run_times": {"this_property": ["r²SCAN+rVV10 relaxation in a fixed cell, 11 runs (32 atoms, 120 k-points): from 22 s (2 steps) to 94 s (7 steps) on 16 vCPUs (Intel Xeon), summing to 9.7 min.", "r²SCAN+rVV10 single point with band energies, 3 runs (32 atoms): from 9 s (30 k-points, bands at 57 k-points) to 16 s (30 k-points, bands at 56 k-points) on 16 vCPUs (Intel Xeon), summing to 34 s.", "Together these used 2.7 vCPU-hours."]}}